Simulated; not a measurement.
{"formula": "Bi2(CO3)3", "space_group": "I2_13", "property": "band gap under pressure", "method": {"name": "r²SCAN, from cells of slightly less and more volume with the shape and atoms relaxed, at 0 K", "program": "dft", "known_error": "In our tests of r²SCAN on nine mostly stiff crystals without moments, the gap's dE/d ln V was on average 1.0 eV from the measured one and its dE/dP 7 meV per GPa, though a soft crystal's error per GPa can be many times that."}, "notes": ["The slopes leave out spin–orbit coupling, which can change them.", "The remaining notes are on the crystal's structure and ground state.", "With spin–orbit coupling a gap in r²SCAN is usually too narrow, so it needn't be nearer the real one than the gap without."], "caution": "Some of these results are doubtful; see the notes after them.", "structure": {"cell": {"a": 9.42}, "sites": [["Bi", "8a", 0.0311, 0.0311, 0.0311], ["C", "12b", 0.3332, 0, 0.25], ["O", "12b", 0.4684, 0, 0.25], ["O", "24c", 0.0006, 0.1307, 0.2668]], "relaxed_in": "r²SCAN", "starting_structure": "a guess, made by putting other elements into another crystal's structure, and relaxing or resizing it with learned potentials"}, "values": {"gap_slope_with_pressure_meV_per_GPa": -24.0, "gap_slope_with_log_volume_eV": 1.35, "least_direct_gap_slope_with_log_volume_eV": 0.99, "hydrostatic_bulk_modulus_GPa": 56.4}, "ground_state": {"method": "r²SCAN", "program": "dft", "energy_above_hull_meV_per_atom": 0, "band_gap_eV": 4.38, "band_gap_with_spin_orbit_eV": 3.5, "magnetic_order": "none"}, "notes_on_the_results": {"notes": ["With 2% less and more volume (steps of 0.02 in ln V), and the shape and atoms relaxed, the pressure changes by +1.16 and −1.09 GPa, which is a bulk modulus of 56.4 GPa.", "The r²SCAN gap changes by −26 meV when squeezed and by +28 meV when stretched, so dE/d ln V is 1.35 eV and dE/dP is −24.0 meV per GPa.", "The least direct gap changes by −19 meV when squeezed and by +20 meV when stretched, so its dE/d ln V is 0.99 eV and its dE/dP is −17.5 meV per GPa.", "Its elastic constants give a hydrostatic bulk modulus of 49.4 GPa instead, so the modulus and any slopes are rough.", "A slope of under 1 eV in the volume is within the method's error, so even its sign is unsure.", "The remaining notes are on the crystal's structure and ground state.", "Without spin–orbit coupling, a wide gap in r²SCAN of an oxide of Bi is typically within about 10% of the measured edge of absorption."]}, "run_times": {"this_property": ["r²SCAN relaxation in a fixed cell, 3 runs (28 atoms, 5×5×5 k-mesh): from 18 s (5 steps) to 30 s (6 steps) on 16 vCPUs (AMD EPYC), summing to 72 s.", "r²SCAN single point with band energies, 3 runs (28 atoms, 3×3×3 k-mesh, bands at 11 k-points): 19 to 20 s each on 4 vCPUs (AMD EPYC), summing to 58 s.", "Together these used 23 vCPU-minutes."]}}